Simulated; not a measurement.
{"formula": "Ti4Pt2Zn5", "space_group": "P2/m", "property": "relaxed structure and formation energy", "method": {"name": "r²SCAN", "program": "dft", "known_error": "On alloys and other crystals with few anions or none in our tests, it missed measured formation enthalpies by 0.05 eV per atom and volumes by 1.5% on average. Its competing phases and elements may have used any of our builds. Put on one zero, their energies agreed within 0.13 meV per atom in nine of ten, but about one magnetic run in fifty ended in another state."}, "notes": ["A learned potential took the relaxation's first steps, and DFT finished it. No distortion of lower symmetry was looked for, except any that an order of spins or orbitals brings, so the crystal may be unstable against one.", "The values with spin–orbit coupling rest on a further run, with no atom moved and the spins started along c. All the others leave it out.", "The hull is built from a list of measured and predicted phases of these elements, in the same method. Most of those were relaxed by a learned potential and then loosely by DFT, which in a few left the potential's cell as it was.", "In our tests the cohesive energies of 22 transition metals missed by 0.4 eV per atom on average, and a compound carries its elements' errors in proportion.", "The states at the Fermi level are averaged over about 0.1 eV.", "A label such as Ti1 counts that element's sites, in the structure's order.", "The formation energy is relative to ω-Ti (lower in r²SCAN than its usual form), fcc Pt and hcp Zn.", "Our list of phases has no other structure of this formula, so none was compared.", "r²SCAN can give a metal moments that are too large, or that the real one lacks, and can choose the wrong order."], "structure": {"cell": {"a": 6.757, "b": 2.789, "c": 9.071, "beta": 93.5}, "sites": [["Ti", "2m", 0.2243, 0, 0.5465], ["Ti", "2m", 0.3532, 0, 0.1065], ["Pt", "2n", 0.4389, 0.5, 0.3531], ["Zn", "1b", 0, 0.5, 0], ["Zn", "2n", 0.0587, 0.5, 0.2892], ["Zn", "2n", 0.2892, 0.5, 0.8368]], "relaxed_in": "r²SCAN", "before_relaxation": {"source": "a calculated one from the Alexandria database", "space_group": "P2/m", "cell": {"a": 6.878, "b": 2.733, "c": 9.224, "beta": 93.78}, "sites": [["Ti", "2m", 0.2276, 0, 0.5489], ["Ti", "2m", 0.3511, 0, 0.1079], ["Pt", "2n", 0.4378, 0.5, 0.3535], ["Zn", "1b", 0, 0.5, 0], ["Zn", "2n", 0.058, 0.5, 0.2908], ["Zn", "2n", 0.291, 0.5, 0.837]]}}, "values": {"formation_energy_eV_per_atom": -0.456, "energy_above_hull_meV_per_atom": 107, "cohesive_energy_eV_per_atom": 3.86, "band_gap_eV": 0.0, "states_at_fermi_level_per_eV_per_atom": 0.5, "unenhanced_sommerfeld_coefficient_mJ_per_K2_per_mol_of_atoms": 1.18, "density_g_per_cm3": 8.84, "volume_Å3_per_atom": 15.51, "magnetic_order": "ferrimagnetic", "kind_of_order_is_decided_in_this_method": true, "net_moment_μB_per_formula_unit": 0.08, "formation_energy_with_spin_orbit_eV_per_atom": -0.454, "band_gap_with_spin_orbit_eV": 0.0, "states_at_fermi_level_with_spin_orbit_per_eV_per_atom": 0.51, "dimensions_of_bonding": 3, "is_polar": false, "nearest_neighbours_Å": {"Zn–Zn": 2.52, "Pt–Zn": 2.59, "Ti–Pt": 2.67}, "neighbours": {"Ti1": "4 Pt (2 at 2.73 and 2 at 2.77 Å), 3 Ti (2 at 2.79 and 1 at 3.10 Å) and 6 Zn (2 at 2.86, 2 at 2.89 and 2 at 2.99 Å)", "Ti2": "2 Pt at 2.67 Å, 3 Ti (2 at 2.79 and 1 at 2.85 Å) and 8 Zn at 2.81 to 3.01 Å", "Pt": "2 Zn at 2.59 and 2.60 Å, 6 Ti (2 at 2.67, 2 at 2.73 and 2 at 2.77 Å) and 3 Pt (1 at 2.74 and 2 at 2.79 Å)", "Zn1": "6 Zn (2 at 2.52, 2 at 2.63 and 2 at 2.79 Å) and 4 Ti at 2.88 Å", "Zn2": "4 Zn (1 at 2.55, 1 at 2.63 and 2 at 2.79 Å), 1 Pt at 2.60 Å and 6 Ti (2 at 2.86, 2 at 2.89 and 2 at 3.01 Å)", "Zn3": "4 Zn (1 at 2.52, 1 at 2.55 and 2 at 2.79 Å), 1 Pt at 2.59 Å and 6 Ti (2 at 2.81, 2 at 2.83 and 2 at 2.99 Å)"}, "lowest_mixture_of_other_formulas": [{"formula": "TiPtZn", "space_group": "Cmcm", "share_of_atoms": 0.491, "formation_energy_eV_per_atom": -0.786, "structure_is_by_analogy": true}, {"formula": "TiZn2", "space_group": "P6_3/mmc", "share_of_atoms": 0.436, "formation_energy_eV_per_atom": -0.29, "structure_is_from": "the Materials Project"}, {"formula": "Ti3Pt", "space_group": "Pm-3n", "share_of_atoms": 0.073, "formation_energy_eV_per_atom": -0.694, "structure_is_from": "the Materials Project"}], "energy_above_that_mixture_meV_per_atom": 107}, "run_times": {"relaxation_and_ground_state": ["The learned potential PET-MAD, first guess at the structure, which DFT may not use (11 atoms): 10 s on 4 vCPUs (AMD EPYC).", "r²SCAN single point, 2 runs (11 atoms): 11 s (56 k-points, spin-polarised) and 11 s (252 k-points, light settings) on 4 vCPUs (AMD EPYC).", "r²SCAN single point, 42 runs (spin-polarised): from 8 s (11 atoms, 252 k-points, light settings) to 2.0 min (44 atoms, 144 k-points) on 16 vCPUs, summing to 23 min.", "r²SCAN relaxation, 5 runs (spin-polarised): from 24 s (11 atoms, 216 k-points, 6 steps) to 2.2 min (44 atoms, 60 k-points, 6 steps) on 16 vCPUs (AMD EPYC), summing to 5.9 min.", "r²SCAN single point, 4 runs (22 atoms, spin-polarised, light settings): from 36 s to 92 s (both of those: 144 k-points) on 16 vCPUs (AMD EPYC), summing to 4.0 min.", "r²SCAN single point with band energies (11 atoms, 576 k-points, bands at 362 k-points, spin-polarised): 35 s on 16 vCPUs (AMD EPYC).", "r²SCAN single point with density of states (11 atoms, 120 k-points, 960-point k-mesh for the density of states, spin-polarised): 20 s on 16 vCPUs (AMD EPYC).", "r²SCAN+SOC single point with density of states (11 atoms, 120 k-points, 960-point k-mesh for the density of states): 61 s on 16 vCPUs (AMD EPYC).", "Together these used 9.5 vCPU-hours."]}}